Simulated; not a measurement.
{"formula": "MnV(PO4)2F2", "space_group": "P-1", "property": "refractive index and optical absorption", "method": {"name": "r²SCAN+U by independent particles, moved to HSE06's gap, without excitons, local fields, phonons or spin–orbit coupling", "program": "dft", "known_error": "We have no test on magnets, and in our tests on 54 other crystals with direct gaps over 1.2 eV, it missed the refractive index measured below the gap by 3% on average."}, "notes": ["In a magnet one shift for all transitions is crude, and those within an ion's own shell, which colour many such crystals, are missing.", "The onsets share the error of HSE06's gap. In our tests on 44 magnetic insulators of 3d metals, HSE06 missed the measured gap, mostly an edge of absorption, by 0.7 eV on average, and was usually too wide.", "The remaining notes are on the crystal's structure and ground state.", "In our tests on oxides, the gap in r²SCAN with a U missed measured ones by 0.5 eV on average, and was about as often too wide as too narrow.", "r²SCAN+U can choose the wrong magnetic order, or give one to a crystal that really has none."], "values": {"refractive_index_at_long_wavelengths": 2.09, "electronic_permittivity": 4.36, "refractive_index_at_589_nm": 2.3, "refractive_index_at_589_nm_by_polarisation": {"at 41° from b": 2.03, "at 50° from c": 2.33, "at 30° from a": 2.52}, "birefringence_at_long_wavelengths": 0.318, "birefringence_at_589_nm": 0.494, "abbe_number": null, "onset_of_direct_absorption_at_1_per_μm_eV": 2.57, "onset_above_band_gap_eV": 0.05, "onset_of_direct_absorption_at_10_per_μm_eV": 2.88, "direct_absorption_at_589_nm_per_μm": 0, "efficiency_of_an_ideal_solar_cell_0.5_μm_thick_by_direct_absorption_percent": 10.6}, "structure": {"cell": {"a": 5.041, "b": 5.091, "c": 7.235, "alpha": 109.17, "beta": 106.01, "gamma": 93.11}, "sites": [["Mn", "1a", 0, 0, 0], ["V", "1h", 0.5, 0.5, 0.5], ["P", "2i", 0.0772, 0.3747, 0.7471], ["O", "2i", 0.1463, 0.1391, 0.8281], ["O", "2i", 0.156, 0.6645, 0.9146], ["O", "2i", 0.2418, 0.3602, 0.5925], ["O", "2i", 0.2376, 0.6823, 0.3774], ["F", "2i", 0.3843, 0.1936, 0.263]], "relaxed_in": "r²SCAN+U (U = 1.7 eV on Mn and 1 eV on V)", "starting_structure": "a calculated one from the Materials Project"}, "ground_state": {"method": "r²SCAN+U", "program": "dft", "energy_above_hull_meV_per_atom": 18, "magnetic_order": "antiferromagnetic"}, "notes_on_the_results": {"notes": ["Every transition is moved up by 1.01 eV, which makes the least direct gap 2.53 eV, as in HSE06. That is also its band gap, to within 0.02 eV.", "The transition across r²SCAN+U's least direct gap is weak: its Kane energy 2|p|²/m is 0.08 eV, as a mean over polarisations. No transition at that point up to 3.0 eV higher has a mean Kane energy of 1 eV.", "Some polarisation reaches 1 per μm at 2.53 eV, and at 2.84 eV all of them do, a spread of 0.31 eV. The first polarisation lies at 17° from c and the last at 32° from b, 82° apart.", "Up to 10 eV, the mean ε₂, smoothed, has peaks of 5.9 at 3.4 eV, 3.0 at 5.4 eV, 2.0 at 7.3 eV and 1.6 at 9.7 eV.", "The mean index rises by 0.3153 from 656 to 486 nm, for an Abbe number of 4.1, which doesn't count, since the crystal absorbs at or near those wavelengths.", "Sunlight (AM1.5G) offers 6.0 mA/cm² above the band gap of 2.52 eV, of which a film 500 nm thick on a mirror, with no reflection at its front, absorbs 5.2. With only the radiative loss of a perfect absorber with that gap, a film's efficiency would be 10.6%."]}, "run_times": {"this_property": ["HSE06 single point with band energies (28 atoms, 24 k-points, bands at 7 k-points, spin-polarised): 1.9 min on 16 vCPUs (AMD EPYC).", "r²SCAN+U single point with independent-particle optics, 2 runs (28 atoms, 168 k-points, spin-polarised): 71 s (1 k-point for the optics, 59 empty bands) and 51 min (96 empty bands) on 16 vCPUs (AMD EPYC).", "Together these used 15 vCPU-hours."]}}